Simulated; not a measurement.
{"material": "amorphous Al₂Ca₂O₅ on 4H-SiC", "family": "amorphous insulators on GaN and silicon carbide", "design": {"channel": "4H-SiC", "host": "Ca", "guest": "Al", "share": 0.5, "nitrogen": 0}, "what": "one periodic stack of amorphous Al₂Ca₂O₅ and 4H-SiC(0001), with two interfaces", "formula": "Al24Ca24C120H24O72Si120", "method": "Quenched from the melt with the learned potential PET-MAD, and partly relaxed in r²SCAN with the channel's inner planes held. The barriers use this stack's line-up, HSE06 edges for the channel, and dielectric-dependent PBE0 edges for the vibrating glass. The channel is two mirrored halves, whose backs are capped with hydrogen and face each other across a gap.", "check_against_measurements": {"summary": "Barriers for holes were compared with 18 photoemission values from three groups, mostly of simple oxides on GaN. A change of insulator within one group's values was 0.63 eV off, against 1.03 eV for predicting no change, but among the metal oxides alone it was hardly better than predicting no change. Barriers for electrons failed the same check (1.6 eV off, no better than no change), and oxynitrides, the interface's own dipole and the other properties are unchecked.", "properties": {"barrier for holes": {"bar": "missed, with an error in a change of 0.63 eV, where 0.5 was allowed and predicting no change gives 1.03", "least_change_taken_as_resolved": "0.65 eV"}}, "failed": {"barrier for electrons": "an error in a change of 1.63 eV, against a bar of 0.50 and 1.60 for predicting no change"}}, "known_limit": "Against 12 measured cases on GaN and SiC, ten of this method's conduction edges were within about 0.8 eV, as often high as low. MgO's was about 3 eV too low, and that of an oxide of Al and Ti 1.5 eV too high. So a change in the barrier for electrons between insulators was no better than predicting none.", "caveats": ["By our own rule, a cell is partly crystallised if its cations' strongest Bragg peak is over half a perfect crystal's. Glassy ones have 0.15 to 0.4 of it, and some lie between.", "The hybrid's gaps of these glasses can miss those of real films by about 2 eV either way. Silica's is 9.9 eV against a measured 8.9 (Afanas'ev and Stesmans, 2000), and MgO's barriers on GaN are 2.3 eV for holes and 0.1 for electrons, against a measured 1.2 and 2.8 (Supardan and colleagues, 2019)."], "against_photoemission": "This very pair wasn't compared. In the check's Al₂O₃ on 4H-SiC, the insulator's conduction edge over the channel's valence edge is 0.82 eV below one group's measured value, and the barrier for holes is 0.71 eV above one group's measured value. In the check's Al₂Hf₂O₇ on 4H-SiC, the insulator's conduction edge over the channel's valence edge is 0.24 eV below one group's measured value, and the barrier for holes is 1.01 eV above one group's measured value. This design may miss by another amount.", "quench_ps": 13.8, "partly_crystallised": false, "strongest_bragg_peak_of_the_cations": 0.192, "barriers_ev": {"electrons": 0.883, "holes": 2.328}, "r2scan_gap_at_one_k_point_ev": 2.263, "largest_force_left_ev_angstrom": 0.054, "structure_from_learned_potential": {"lattice_angstrom": [[9.228, 5.328, 0.0], [-9.228, 5.328, 0.0], [0.0, 0.0, 48.046]], "sites_fractional": [["Si", 0.9977, 0.5037, 0.5685], ["Si", 0.1697, 0.8341, 0.5725], ["Si", 0.0043, 0.0054, 0.5714], ["Si", 0.1717, 0.3441, 0.57], ["Si", 0.3301, 0.6701, 0.5712], ["Si", 0.3361, 0.1723, 0.5726], ["Si", 0.5033, 0.5068, 0.5712], ["Si", 0.6672, 0.8379, 0.5702], ["Si", 0.5018, 0.0043, 0.5718], ["Si", 0.6671, 0.3365, 0.5699], ["Si", 0.8353, 0.6758, 0.5693], ["Si", 0.8448, 0.178, 0.5701], ["C", 0.1653, 0.6692, 0.5573], ["C", 0.3339, 0.0039, 0.5589], ["C", 0.1706, 0.1737, 0.5585], ["C", 0.3379, 0.5075, 0.5575], ["C", 0.4986, 0.8367, 0.5579], ["C", 0.501, 0.3369, 0.5582], ["C", 0.6681, 0.6714, 0.5568], ["C", 0.837, 0.0059, 0.5579], ["C", 0.6708, 0.1709, 0.5582], ["C", 0.8319, 0.5046, 0.5569], ["C", 0.0052, 0.8389, 0.558], ["C", 0.0056, 0.3421, 0.556], ["Si", 0.1666, 0.6673, 0.518], ["Si", 0.333, 0.0006, 0.5189], ["Si", 0.1675, 0.1677, 0.5186], ["Si", 0.3343, 0.5016, 0.5182], ["Si", 0.4994, 0.8338, 0.5184], ["Si", 0.4997, 0.3335, 0.5184], ["Si", 0.6666, 0.6672, 0.5179], ["Si", 0.834, 0.001, 0.5183], ["Si", 0.667, 0.1669, 0.5183], ["Si", 0.8328, 0.5006, 0.5176], ["Si", 0.0014, 0.8345, 0.5184], ["Si", 0.0011, 0.3347, 0.5173], ["C", 0.1667, 0.5, 0.505], ["C", 0.3333, 0.8333, 0.505], ["C", 0.1667, 1.0, 0.505], ["C", 0.3333, 0.3333, 0.505], ["C", 0.5, 0.6667, 0.505], ["C", 0.5, 0.1667, 0.505], ["C", 0.6667, 0.5, 0.505], ["C", 0.8333, 0.8333, 0.505], ["C", 0.6667, 1.0, 0.505], ["C", 0.8333, 0.3333, 0.505], ["C", 0.0, 0.6667, 0.505], ["C", 0.0, 0.1667, 0.505], ["Si", 0.1667, 0.5, 0.4656], ["Si", 0.3333, 0.8333, 0.4656], ["Si", 0.1667, 1.0, 0.4656], ["Si", 0.3333, 0.3333, 0.4656], ["Si", 0.5, 0.6667, 0.4656], ["Si", 0.5, 0.1667, 0.4656], ["Si", 0.6667, 0.5, 0.4656], ["Si", 0.8333, 0.8333, 0.4656], ["Si", 0.6667, 1.0, 0.4656], ["Si", 0.8333, 0.3333, 0.4656], ["Si", 0.0, 0.6667, 0.4656], ["Si", 0.0, 0.1667, 0.4656], ["C", 0.1667, 0.6667, 0.4524], ["C", 0.3333, 0.0, 0.4524], ["C", 0.1667, 0.1667, 0.4524], ["C", 0.3333, 0.5, 0.4524], ["C", 0.5, 0.8333, 0.4524], ["C", 0.5, 0.3333, 0.4524], ["C", 0.6667, 0.6667, 0.4524], ["C", 0.8333, 0.0, 0.4524], ["C", 0.6667, 0.1667, 0.4524], ["C", 0.8333, 0.5, 0.4524], ["C", 0.0, 0.8333, 0.4524], ["C", 0.0, 0.3333, 0.4524], ["Si", 0.1667, 0.6667, 0.4131], ["Si", 0.3333, 0.0, 0.4131], ["Si", 0.1667, 0.1667, 0.4131], ["Si", 0.3333, 0.5, 0.4131], ["Si", 0.5, 0.8333, 0.4131], ["Si", 0.5, 0.3333, 0.4131], ["Si", 0.6667, 0.6667, 0.4131], ["Si", 0.8333, 0.0, 0.4131], ["Si", 0.6667, 0.1667, 0.4131], ["Si", 0.8333, 0.5, 0.4131], ["Si", 0.0, 0.8333, 0.4131], ["Si", 0.0, 0.3333, 0.4131], ["C", 1.0, 0.5, 0.4002], ["C", 0.1667, 0.8333, 0.4002], ["C", 0.0, 0.0, 0.4002], ["C", 0.1667, 0.3333, 0.4002], ["C", 0.3333, 0.6667, 0.4002], ["C", 0.3333, 0.1667, 0.4002], ["C", 0.5, 0.5, 0.4002], ["C", 0.6667, 0.8333, 0.4002], ["C", 0.5, 1.0, 0.4002], ["C", 0.6667, 0.3333, 0.4002], ["C", 0.8333, 0.6667, 0.4002], ["C", 0.8333, 0.1667, 0.4002], ["Si", 1.0, 0.5, 0.3608], ["Si", 0.1667, 0.8333, 0.3608], ["Si", 0.0, 0.0, 0.3608], ["Si", 0.1667, 0.3333, 0.3608], ["Si", 0.3333, 0.6667, 0.3608], ["Si", 0.3333, 0.1667, 0.3608], ["Si", 0.5, 0.5, 0.3608], ["Si", 0.6667, 0.8333, 0.3608], ["Si", 0.5, 1.0, 0.3608], ["Si", 0.6667, 0.3333, 0.3608], ["Si", 0.8333, 0.6667, 0.3608], ["Si", 0.8333, 0.1667, 0.3608], ["C", 0.1667, 0.6667, 0.3476], ["C", 0.3333, 0.0, 0.3476], ["C", 0.1667, 0.1667, 0.3476], ["C", 0.3333, 0.5, 0.3476], ["C", 0.5, 0.8333, 0.3476], ["C", 0.5, 0.3333, 0.3476], ["C", 0.6667, 0.6667, 0.3476], ["C", 0.8333, 0.0, 0.3476], ["C", 0.6667, 0.1667, 0.3476], ["C", 0.8333, 0.5, 0.3476], ["C", 0.0, 0.8333, 0.3476], ["C", 0.0, 0.3333, 0.3476], ["H", 0.1667, 0.6667, 0.3254], ["H", 0.3333, 0.0, 0.3254], ["H", 0.1667, 0.1667, 0.3254], ["H", 0.3333, 0.5, 0.3254], ["H", 0.5, 0.8333, 0.3254], ["H", 0.5, 0.3333, 0.3254], ["H", 0.6667, 0.6667, 0.3254], ["H", 0.8333, 0.0, 0.3254], ["H", 0.6667, 0.1667, 0.3254], ["H", 0.8333, 0.5, 0.3254], ["H", 0.0, 0.8333, 0.3254], ["H", 0.0, 0.3333, 0.3254], ["Si", 0.0003, 0.4978, 0.9991], ["Si", 0.1656, 0.832, 0.0018], ["Si", 0.998, 0.9985, 0.0021], ["Si", 0.1689, 0.3325, 0.0011], ["Si", 0.3359, 0.6731, 0.9969], ["Si", 0.333, 0.1644, 0.0017], ["Si", 0.4968, 0.497, 0.9984], ["Si", 0.6666, 0.833, 0.9978], ["Si", 0.5051, 0.0031, 1.0], ["Si", 0.6681, 0.3338, 0.0014], ["Si", 0.8282, 0.6607, 0.0002], ["Si", 0.8316, 0.1658, 0.0018], ["C", 0.166, 0.6646, 0.0122], ["C", 0.3348, 0.9994, 0.0134], ["C", 0.1666, 0.1653, 0.0142], ["C", 0.333, 0.5023, 0.0117], ["C", 0.5009, 0.8344, 0.0124], ["C", 0.4993, 0.3323, 0.013], ["C", 0.6628, 0.6641, 0.0121], ["C", 0.8332, 0.9998, 0.0133], ["C", 0.6684, 0.1681, 0.0143], ["C", 0.8357, 0.4986, 0.0137], ["C", 0.9969, 0.8316, 0.0132], ["C", 0.0018, 0.3329, 0.0127], ["Si", 0.1667, 0.666, 0.052], ["Si", 0.3341, 0.9999, 0.0527], ["Si", 0.1667, 0.1666, 0.0532], ["Si", 0.3338, 0.5014, 0.0518], ["Si", 0.4999, 0.833, 0.0517], ["Si", 0.5, 0.3336, 0.0525], ["Si", 0.6652, 0.666, 0.0517], ["Si", 0.8327, 0.9994, 0.0526], ["Si", 0.6669, 0.1666, 0.053], ["Si", 0.8342, 0.4999, 0.0526], ["Si", 0.9989, 0.8328, 0.0527], ["Si", 0.0005, 0.3338, 0.0525], ["C", 0.1667, 0.5, 0.0654], ["C", 0.3333, 0.8333, 0.0654], ["C", 0.1667, 1.0, 0.0654], ["C", 0.3333, 0.3333, 0.0654], ["C", 0.5, 0.6667, 0.0654], ["C", 0.5, 0.1667, 0.0654], ["C", 0.6667, 0.5, 0.0654], ["C", 0.8333, 0.8333, 0.0654], ["C", 0.6667, 1.0, 0.0654], ["C", 0.8333, 0.3333, 0.0654], ["C", 0.0, 0.6667, 0.0654], ["C", 0.0, 0.1667, 0.0654], ["Si", 0.1667, 0.5, 0.1048], ["Si", 0.3333, 0.8333, 0.1048], ["Si", 0.1667, 1.0, 0.1048], ["Si", 0.3333, 0.3333, 0.1048], ["Si", 0.5, 0.6667, 0.1048], ["Si", 0.5, 0.1667, 0.1048], ["Si", 0.6667, 0.5, 0.1048], ["Si", 0.8333, 0.8333, 0.1048], ["Si", 0.6667, 1.0, 0.1048], ["Si", 0.8333, 0.3333, 0.1048], ["Si", 0.0, 0.6667, 0.1048], ["Si", 0.0, 0.1667, 0.1048], ["C", 0.1667, 0.6667, 0.1179], ["C", 0.3333, 0.0, 0.1179], ["C", 0.1667, 0.1667, 0.1179], ["C", 0.3333, 0.5, 0.1179], ["C", 0.5, 0.8333, 0.1179], ["C", 0.5, 0.3333, 0.1179], ["C", 0.6667, 0.6667, 0.1179], ["C", 0.8333, 0.0, 0.1179], ["C", 0.6667, 0.1667, 0.1179], ["C", 0.8333, 0.5, 0.1179], ["C", 0.0, 0.8333, 0.1179], ["C", 0.0, 0.3333, 0.1179], ["Si", 0.1667, 0.6667, 0.1572], ["Si", 0.3333, 0.0, 0.1572], ["Si", 0.1667, 0.1667, 0.1572], ["Si", 0.3333, 0.5, 0.1572], ["Si", 0.5, 0.8333, 0.1572], ["Si", 0.5, 0.3333, 0.1572], ["Si", 0.6667, 0.6667, 0.1572], ["Si", 0.8333, 0.0, 0.1572], ["Si", 0.6667, 0.1667, 0.1572], ["Si", 0.8333, 0.5, 0.1572], ["Si", 0.0, 0.8333, 0.1572], ["Si", 0.0, 0.3333, 0.1572], ["C", 1.0, 0.5, 0.1702], ["C", 0.1667, 0.8333, 0.1702], ["C", 0.0, 0.0, 0.1702], ["C", 0.1667, 0.3333, 0.1702], ["C", 0.3333, 0.6667, 0.1702], ["C", 0.3333, 0.1667, 0.1702], ["C", 0.5, 0.5, 0.1702], ["C", 0.6667, 0.8333, 0.1702], ["C", 0.5, 1.0, 0.1702], ["C", 0.6667, 0.3333, 0.1702], ["C", 0.8333, 0.6667, 0.1702], ["C", 0.8333, 0.1667, 0.1702], ["Si", 1.0, 0.5, 0.2096], ["Si", 0.1667, 0.8333, 0.2096], ["Si", 0.0, 0.0, 0.2096], ["Si", 0.1667, 0.3333, 0.2096], ["Si", 0.3333, 0.6667, 0.2096], ["Si", 0.3333, 0.1667, 0.2096], ["Si", 0.5, 0.5, 0.2096], ["Si", 0.6667, 0.8333, 0.2096], ["Si", 0.5, 1.0, 0.2096], ["Si", 0.6667, 0.3333, 0.2096], ["Si", 0.8333, 0.6667, 0.2096], ["Si", 0.8333, 0.1667, 0.2096], ["C", 0.1667, 0.6667, 0.2227], ["C", 0.3333, 0.0, 0.2227], ["C", 0.1667, 0.1667, 0.2227], ["C", 0.3333, 0.5, 0.2227], ["C", 0.5, 0.8333, 0.2227], ["C", 0.5, 0.3333, 0.2227], ["C", 0.6667, 0.6667, 0.2227], ["C", 0.8333, 0.0, 0.2227], ["C", 0.6667, 0.1667, 0.2227], ["C", 0.8333, 0.5, 0.2227], ["C", 0.0, 0.8333, 0.2227], ["C", 0.0, 0.3333, 0.2227], ["H", 0.1667, 0.6667, 0.245], ["H", 0.3333, 0.0, 0.245], ["H", 0.1667, 0.1667, 0.245], ["H", 0.3333, 0.5, 0.245], ["H", 0.5, 0.8333, 0.245], ["H", 0.5, 0.3333, 0.245], ["H", 0.6667, 0.6667, 0.245], ["H", 0.8333, 0.0, 0.245], ["H", 0.6667, 0.1667, 0.245], ["H", 0.8333, 0.5, 0.245], ["H", 0.0, 0.8333, 0.245], ["H", 0.0, 0.3333, 0.245], ["Ca", 0.6706, 0.246, 0.8812], ["Al", 0.3299, 0.3186, 0.9481], ["O", 0.1549, 0.8022, 0.661], ["O", 0.1209, 0.2731, 0.712], ["O", 0.1689, 0.3606, 0.6041], ["O", 0.3824, 0.8379, 0.8386], ["Ca", 0.1664, 0.3547, 0.8817], ["O", 0.6782, 0.8464, 0.965], ["O", 0.8359, 0.483, 0.869], ["O", 0.7181, 0.1782, 0.8429], ["O", 0.971, 0.6595, 0.7789], ["O", 0.5802, 0.6289, 0.6744], ["Ca", 0.6309, 0.9703, 0.8207], ["Al", 0.8384, 0.5134, 0.9465], ["Ca", 0.1944, 0.7252, 0.9316], ["O", 0.8805, 0.7884, 0.6768], ["O", 0.1728, 0.9663, 0.9179], ["Ca", 0.6986, 0.159, 0.6298], ["Al", 0.0335, 0.3737, 0.6236], ["Al", 0.7339, 0.61, 0.6791], ["O", 0.9932, 0.4882, 0.9638], ["Al", 0.885, 0.261, 0.826], ["O", 0.6794, 0.351, 0.6052], ["Ca", 0.2268, 0.0547, 0.8324], ["O", 0.1219, 0.0523, 0.6771], ["O", 0.8666, 0.1357, 0.745], ["Al", 0.9809, 0.3862, 0.9288], ["Ca", 0.5741, 0.2185, 0.7094], ["Al", 0.5572, 0.9405, 0.6675], ["O", 0.679, 0.3345, 0.9673], ["Ca", 0.8628, 0.7302, 0.7378], ["O", 0.1144, 0.7345, 0.8693], ["Al", 0.5427, 0.7019, 0.7056], ["Ca", 0.2177, 0.4535, 0.6786], ["O", 0.0399, 0.9541, 0.7668], ["O", 0.3366, 0.5518, 0.8498], ["O", 0.4714, 0.8213, 0.7845], ["O", 0.232, 0.3746, 0.7943], ["O", 0.8377, 0.17, 0.9667], ["Ca", 0.3381, 0.0058, 0.6352], ["O", 0.0124, 0.0142, 0.9659], ["O", 0.5052, 0.0143, 0.6056], ["O", 0.9532, 0.6393, 0.9217], ["O", 0.0934, 0.5107, 0.9045], ["Al", 0.985, 0.5867, 0.8893], ["O", 0.7213, 0.9834, 0.6526], ["O", 0.3595, 0.2082, 0.7193], ["O", 0.1105, 0.5348, 0.6482], ["O", 0.4698, 0.4652, 0.9649], ["O", 0.1863, 0.6081, 0.8015], ["Al", 0.019, 0.5211, 0.7791], ["Al", 0.2408, 0.2148, 0.6962], ["O", 0.1037, 0.8214, 0.7158], ["Al", 0.4496, 0.7321, 0.8601], ["O", 0.9754, 0.4951, 0.6041], ["O", 0.3422, 0.1807, 0.6073], ["Al", 0.3212, 0.7977, 0.8026], ["Al", 0.0523, 0.8402, 0.7906], ["Ca", 0.8886, 0.9525, 0.8495], ["O", 0.1792, 0.8195, 0.6067], ["O", 0.644, 0.7281, 0.7358], ["Ca", 0.2634, 0.0132, 0.7457], ["Ca", 0.8353, 0.864, 0.6326], ["O", 0.8792, 0.2143, 0.6033], ["Al", 0.6723, 0.1831, 0.9462], ["O", 0.8382, 0.6731, 0.6039], ["Al", 0.2093, 0.4686, 0.8219], ["O", 0.3266, 0.3268, 0.6665], ["Al", 0.1591, 0.9889, 0.952], ["Al", 0.3003, 0.8596, 0.8702], ["O", 0.1277, 0.117, 0.8677], ["Al", 0.2388, 0.1027, 0.8932], ["Ca", 0.6256, 0.945, 0.7464], ["O", 0.3102, 0.1573, 0.9665], ["O", 0.0153, 0.2607, 0.6521], ["Ca", 0.3298, 0.5527, 0.7596], ["O", 0.3902, 0.7973, 0.6543], ["O", 0.8199, 0.6373, 0.9673], ["O", 0.0548, 0.362, 0.8427], ["O", 0.665, 0.8298, 0.6035], ["O", 0.3354, 0.69, 0.9635], ["O", 0.5043, 0.5103, 0.6051], ["O", 0.3862, 0.7854, 0.8914], ["Al", 0.0685, 0.8686, 0.6826], ["O", 0.0691, 0.4607, 0.7497], ["O", 0.3104, 0.6653, 0.6052], ["Ca", 0.0245, 0.1527, 0.7775], ["O", 0.3051, 0.2702, 0.9134], ["O", 0.9999, 0.2357, 0.9206], ["O", 0.999, 0.8536, 0.8245], ["O", 0.5756, 0.8811, 0.7001], ["O", 0.8793, 0.3112, 0.7012], ["O", 0.8026, 0.3515, 0.9258], ["Ca", 0.5404, 0.8624, 0.9326], ["Ca", 0.8935, 0.1046, 0.6854], ["O", 0.7623, 0.5314, 0.7083], ["O", 0.353, 0.6162, 0.7131], ["Ca", 0.4924, 0.6803, 0.6305], ["O", 0.8798, 0.0955, 0.8147], ["O", 0.1643, 0.8465, 0.968], ["O", 0.7661, 0.507, 0.652], ["O", 0.459, 0.0074, 0.7327], ["O", 0.0098, 0.0035, 0.6051], ["O", 0.3424, 0.0451, 0.8717], ["Ca", 0.9372, 0.601, 0.8315], ["Al", 0.9861, 0.1568, 0.952], ["O", 0.6196, 0.0831, 0.916], ["Ca", 0.9457, 0.525, 0.685], ["Ca", 0.3178, 0.8148, 0.7039], ["Al", 0.2155, 0.7117, 0.6333], ["O", 0.2441, 0.9085, 0.7954], ["O", 0.1629, 0.307, 0.9658], ["Ca", 0.5078, 0.3684, 0.6362], ["Ca", 0.1554, 0.1833, 0.6328], ["Al", 0.9798, 0.3016, 0.7288], ["O", 0.6356, 0.8257, 0.8547], ["Al", 0.8277, 0.5182, 0.6175], ["O", 0.5324, 0.0953, 0.6668], ["O", 0.5287, 0.0314, 0.9667], ["O", 0.8989, 0.3947, 0.8023]]}, "structure_after_r2scan": {"lattice_angstrom": [[9.228, 5.328, 0.0], [-9.228, 5.328, 0.0], [0.0, 0.0, 48.046]], "sites_fractional": [["Si", 0.9965, 0.5005, 0.5683], ["Si", 0.1685, 0.8309, 0.5721], ["Si", 0.0011, 0.001, 0.571], ["Si", 0.1698, 0.3403, 0.5699], ["Si", 0.3284, 0.6667, 0.5709], ["Si", 0.334, 0.1685, 0.5722], ["Si", 0.5015, 0.5035, 0.5709], ["Si", 0.6662, 0.8346, 0.57], ["Si", 0.5012, 0.0014, 0.5715], ["Si", 0.6652, 0.3329, 0.5696], ["Si", 0.8337, 0.6715, 0.5692], ["Si", 0.8425, 0.1745, 0.5698], ["C", 0.164, 0.6662, 0.5571], ["C", 0.333, 0.0011, 0.5587], ["C", 0.1683, 0.1701, 0.5584], ["C", 0.336, 0.5042, 0.5574], ["C", 0.4976, 0.8337, 0.5579], ["C", 0.4993, 0.334, 0.558], ["C", 0.6673, 0.6684, 0.5567], ["C", 0.8351, 0.003, 0.5576], ["C", 0.6694, 0.1682, 0.5578], ["C", 0.8309, 0.5015, 0.5568], ["C", 0.0035, 0.8353, 0.5579], ["C", 0.0042, 0.3391, 0.5559], ["Si", 0.1663, 0.6667, 0.5179], ["Si", 0.3328, 0.0, 0.5188], ["Si", 0.1671, 0.1671, 0.5186], ["Si", 0.334, 0.501, 0.5182], ["Si", 0.4992, 0.8332, 0.5185], ["Si", 0.4994, 0.3331, 0.5184], ["Si", 0.6665, 0.6667, 0.5179], ["Si", 0.8336, 0.0005, 0.5183], ["Si", 0.6668, 0.1664, 0.5183], ["Si", 0.8326, 0.5002, 0.5176], ["Si", 0.0011, 0.8338, 0.5184], ["Si", 0.001, 0.3344, 0.5173], ["C", 0.1667, 0.5, 0.505], ["C", 0.3333, 0.8333, 0.505], ["C", 0.1667, 1.0, 0.505], ["C", 0.3333, 0.3333, 0.505], ["C", 0.5, 0.6667, 0.505], ["C", 0.5, 0.1667, 0.505], ["C", 0.6667, 0.5, 0.505], ["C", 0.8333, 0.8333, 0.505], ["C", 0.6667, 1.0, 0.505], ["C", 0.8333, 0.3333, 0.505], ["C", 0.0, 0.6667, 0.505], ["C", 0.0, 0.1667, 0.505], ["Si", 0.1667, 0.5, 0.4656], ["Si", 0.3333, 0.8333, 0.4656], ["Si", 0.1667, 1.0, 0.4656], ["Si", 0.3333, 0.3333, 0.4656], ["Si", 0.5, 0.6667, 0.4656], ["Si", 0.5, 0.1667, 0.4656], ["Si", 0.6667, 0.5, 0.4656], ["Si", 0.8333, 0.8333, 0.4656], ["Si", 0.6667, 1.0, 0.4656], ["Si", 0.8333, 0.3333, 0.4656], ["Si", 0.0, 0.6667, 0.4656], ["Si", 0.0, 0.1667, 0.4656], ["C", 0.1667, 0.6667, 0.4524], ["C", 0.3333, 0.0, 0.4524], ["C", 0.1667, 0.1667, 0.4524], ["C", 0.3333, 0.5, 0.4524], ["C", 0.5, 0.8333, 0.4524], ["C", 0.5, 0.3333, 0.4524], ["C", 0.6667, 0.6667, 0.4524], ["C", 0.8333, 0.0, 0.4524], ["C", 0.6667, 0.1667, 0.4524], ["C", 0.8333, 0.5, 0.4524], ["C", 0.0, 0.8333, 0.4524], ["C", 0.0, 0.3333, 0.4524], ["Si", 0.1667, 0.6667, 0.4131], ["Si", 0.3333, 0.0, 0.4131], ["Si", 0.1667, 0.1667, 0.4131], ["Si", 0.3333, 0.5, 0.4131], ["Si", 0.5, 0.8333, 0.4131], ["Si", 0.5, 0.3333, 0.4131], ["Si", 0.6667, 0.6667, 0.4131], ["Si", 0.8333, 0.0, 0.4131], ["Si", 0.6667, 0.1667, 0.4131], ["Si", 0.8333, 0.5, 0.4131], ["Si", 0.0, 0.8333, 0.4131], ["Si", 0.0, 0.3333, 0.4131], ["C", 1.0, 0.5, 0.4002], ["C", 0.1667, 0.8333, 0.4002], ["C", 0.0, 0.0, 0.4002], ["C", 0.1667, 0.3333, 0.4002], ["C", 0.3333, 0.6667, 0.4002], ["C", 0.3333, 0.1667, 0.4002], ["C", 0.5, 0.5, 0.4002], ["C", 0.6667, 0.8333, 0.4002], ["C", 0.5, 1.0, 0.4002], ["C", 0.6667, 0.3333, 0.4002], ["C", 0.8333, 0.6667, 0.4002], ["C", 0.8333, 0.1667, 0.4002], ["Si", 1.0, 0.5, 0.3608], ["Si", 0.1667, 0.8333, 0.3608], ["Si", 0.0, 0.0, 0.3608], ["Si", 0.1667, 0.3333, 0.3608], ["Si", 0.3333, 0.6667, 0.3608], ["Si", 0.3333, 0.1667, 0.3608], ["Si", 0.5, 0.5, 0.3608], ["Si", 0.6667, 0.8333, 0.3608], ["Si", 0.5, 1.0, 0.3608], ["Si", 0.6667, 0.3333, 0.3608], ["Si", 0.8333, 0.6667, 0.3608], ["Si", 0.8333, 0.1667, 0.3608], ["C", 0.1667, 0.6667, 0.3476], ["C", 0.3333, 0.0, 0.3476], ["C", 0.1667, 0.1667, 0.3476], ["C", 0.3333, 0.5, 0.3476], ["C", 0.5, 0.8333, 0.3476], ["C", 0.5, 0.3333, 0.3476], ["C", 0.6667, 0.6667, 0.3476], ["C", 0.8333, 0.0, 0.3476], ["C", 0.6667, 0.1667, 0.3476], ["C", 0.8333, 0.5, 0.3476], ["C", 0.0, 0.8333, 0.3476], ["C", 0.0, 0.3333, 0.3476], ["H", 0.1667, 0.6667, 0.3254], ["H", 0.3333, 0.0, 0.3254], ["H", 0.1667, 0.1667, 0.3254], ["H", 0.3333, 0.5, 0.3254], ["H", 0.5, 0.8333, 0.3254], ["H", 0.5, 0.3333, 0.3254], ["H", 0.6667, 0.6667, 0.3254], ["H", 0.8333, 0.0, 0.3254], ["H", 0.6667, 0.1667, 0.3254], ["H", 0.8333, 0.5, 0.3254], ["H", 0.0, 0.8333, 0.3254], ["H", 0.0, 0.3333, 0.3254], ["Si", 0.999, 0.4957, 0.9991], ["Si", 0.1642, 0.8294, 0.0018], ["Si", 0.9971, 0.9957, 0.0021], ["Si", 0.1672, 0.33, 0.0008], ["Si", 0.3342, 0.6703, 0.9969], ["Si", 0.3314, 0.1617, 0.0016], ["Si", 0.4949, 0.4942, 0.9979], ["Si", 0.6659, 0.8311, 0.9976], ["Si", 0.503, 0.0006, 0.9999], ["Si", 0.6665, 0.3313, 0.001], ["Si", 0.8268, 0.6582, 0.9996], ["Si", 0.8302, 0.1639, 0.0019], ["C", 0.1648, 0.6626, 0.0122], ["C", 0.3333, 0.9972, 0.0134], ["C", 0.1655, 0.1634, 0.014], ["C", 0.3317, 0.5, 0.0115], ["C", 0.4999, 0.8323, 0.0122], ["C", 0.4982, 0.3303, 0.0126], ["C", 0.6618, 0.6619, 0.0117], ["C", 0.8324, 0.998, 0.0131], ["C", 0.6669, 0.1661, 0.0141], ["C", 0.8342, 0.4964, 0.0135], ["C", 0.9954, 0.8288, 0.0131], ["C", 0.0005, 0.331, 0.0126], ["Si", 0.1664, 0.6655, 0.052], ["Si", 0.3339, 0.9996, 0.0526], ["Si", 0.1665, 0.1662, 0.0531], ["Si", 0.3335, 0.5009, 0.0516], ["Si", 0.4998, 0.8326, 0.0516], ["Si", 0.4998, 0.3332, 0.0523], ["Si", 0.6648, 0.6654, 0.0515], ["Si", 0.8327, 0.9991, 0.0525], ["Si", 0.6667, 0.1664, 0.0529], ["Si", 0.8338, 0.4994, 0.0524], ["Si", 0.9984, 0.8322, 0.0526], ["Si", 0.0004, 0.3335, 0.0525], ["C", 0.1667, 0.5, 0.0654], ["C", 0.3333, 0.8333, 0.0654], ["C", 0.1667, 1.0, 0.0654], ["C", 0.3333, 0.3333, 0.0654], ["C", 0.5, 0.6667, 0.0654], ["C", 0.5, 0.1667, 0.0654], ["C", 0.6667, 0.5, 0.0654], ["C", 0.8333, 0.8333, 0.0654], ["C", 0.6667, 1.0, 0.0654], ["C", 0.8333, 0.3333, 0.0654], ["C", 0.0, 0.6667, 0.0654], ["C", 0.0, 0.1667, 0.0654], ["Si", 0.1667, 0.5, 0.1048], ["Si", 0.3333, 0.8333, 0.1048], ["Si", 0.1667, 1.0, 0.1048], ["Si", 0.3333, 0.3333, 0.1048], ["Si", 0.5, 0.6667, 0.1048], ["Si", 0.5, 0.1667, 0.1048], ["Si", 0.6667, 0.5, 0.1048], ["Si", 0.8333, 0.8333, 0.1048], ["Si", 0.6667, 1.0, 0.1048], ["Si", 0.8333, 0.3333, 0.1048], ["Si", 0.0, 0.6667, 0.1048], ["Si", 0.0, 0.1667, 0.1048], ["C", 0.1667, 0.6667, 0.1179], ["C", 0.3333, 0.0, 0.1179], ["C", 0.1667, 0.1667, 0.1179], ["C", 0.3333, 0.5, 0.1179], ["C", 0.5, 0.8333, 0.1179], ["C", 0.5, 0.3333, 0.1179], ["C", 0.6667, 0.6667, 0.1179], ["C", 0.8333, 0.0, 0.1179], ["C", 0.6667, 0.1667, 0.1179], ["C", 0.8333, 0.5, 0.1179], ["C", 0.0, 0.8333, 0.1179], ["C", 0.0, 0.3333, 0.1179], ["Si", 0.1667, 0.6667, 0.1572], ["Si", 0.3333, 0.0, 0.1572], ["Si", 0.1667, 0.1667, 0.1572], ["Si", 0.3333, 0.5, 0.1572], ["Si", 0.5, 0.8333, 0.1572], ["Si", 0.5, 0.3333, 0.1572], ["Si", 0.6667, 0.6667, 0.1572], ["Si", 0.8333, 0.0, 0.1572], ["Si", 0.6667, 0.1667, 0.1572], ["Si", 0.8333, 0.5, 0.1572], ["Si", 0.0, 0.8333, 0.1572], ["Si", 0.0, 0.3333, 0.1572], ["C", 1.0, 0.5, 0.1702], ["C", 0.1667, 0.8333, 0.1702], ["C", 0.0, 0.0, 0.1702], ["C", 0.1667, 0.3333, 0.1702], ["C", 0.3333, 0.6667, 0.1702], ["C", 0.3333, 0.1667, 0.1702], ["C", 0.5, 0.5, 0.1702], ["C", 0.6667, 0.8333, 0.1702], ["C", 0.5, 1.0, 0.1702], ["C", 0.6667, 0.3333, 0.1702], ["C", 0.8333, 0.6667, 0.1702], ["C", 0.8333, 0.1667, 0.1702], ["Si", 1.0, 0.5, 0.2096], ["Si", 0.1667, 0.8333, 0.2096], ["Si", 0.0, 0.0, 0.2096], ["Si", 0.1667, 0.3333, 0.2096], ["Si", 0.3333, 0.6667, 0.2096], ["Si", 0.3333, 0.1667, 0.2096], ["Si", 0.5, 0.5, 0.2096], ["Si", 0.6667, 0.8333, 0.2096], ["Si", 0.5, 1.0, 0.2096], ["Si", 0.6667, 0.3333, 0.2096], ["Si", 0.8333, 0.6667, 0.2096], ["Si", 0.8333, 0.1667, 0.2096], ["C", 0.1667, 0.6667, 0.2227], ["C", 0.3333, 0.0, 0.2227], ["C", 0.1667, 0.1667, 0.2227], ["C", 0.3333, 0.5, 0.2227], ["C", 0.5, 0.8333, 0.2227], ["C", 0.5, 0.3333, 0.2227], ["C", 0.6667, 0.6667, 0.2227], ["C", 0.8333, 0.0, 0.2227], ["C", 0.6667, 0.1667, 0.2227], ["C", 0.8333, 0.5, 0.2227], ["C", 0.0, 0.8333, 0.2227], ["C", 0.0, 0.3333, 0.2227], ["H", 0.1667, 0.6667, 0.245], ["H", 0.3333, 0.0, 0.245], ["H", 0.1667, 0.1667, 0.245], ["H", 0.3333, 0.5, 0.245], ["H", 0.5, 0.8333, 0.245], ["H", 0.5, 0.3333, 0.245], ["H", 0.6667, 0.6667, 0.245], ["H", 0.8333, 0.0, 0.245], ["H", 0.6667, 0.1667, 0.245], ["H", 0.8333, 0.5, 0.245], ["H", 0.0, 0.8333, 0.245], ["H", 0.0, 0.3333, 0.245], ["Ca", 0.6695, 0.2287, 0.8813], ["Al", 0.3251, 0.3117, 0.9481], ["O", 0.1526, 0.7978, 0.66], ["O", 0.1129, 0.2586, 0.7118], ["O", 0.1656, 0.354, 0.604], ["O", 0.3719, 0.8185, 0.8382], ["Ca", 0.1559, 0.3367, 0.8816], ["O", 0.6787, 0.8445, 0.9647], ["O", 0.8345, 0.4607, 0.8683], ["O", 0.7048, 0.1529, 0.8424], ["O", 0.9552, 0.635, 0.7788], ["O", 0.5694, 0.6088, 0.6738], ["Ca", 0.6174, 0.9456, 0.8199], ["Al", 0.8334, 0.5048, 0.9466], ["Ca", 0.1839, 0.7136, 0.9324], ["O", 0.8704, 0.7652, 0.6764], ["O", 0.168, 0.9539, 0.918], ["Ca", 0.6973, 0.1503, 0.6304], ["Al", 0.0296, 0.3667, 0.6232], ["Al", 0.7227, 0.5891, 0.679], ["O", 0.9909, 0.4842, 0.9636], ["Al", 0.8717, 0.2359, 0.8256], ["O", 0.6758, 0.3446, 0.6047], ["Ca", 0.2103, 0.0287, 0.8327], ["O", 0.0993, 0.0336, 0.6776], ["O", 0.858, 0.1163, 0.7447], ["Al", 0.977, 0.3758, 0.9294], ["Ca", 0.5626, 0.2029, 0.7096], ["Al", 0.5531, 0.9294, 0.6679], ["O", 0.6774, 0.3301, 0.9668], ["Ca", 0.8482, 0.7061, 0.7377], ["O", 0.1072, 0.7173, 0.8685], ["Al", 0.5315, 0.6813, 0.7051], ["Ca", 0.2108, 0.4367, 0.6779], ["O", 0.0236, 0.9275, 0.7659], ["O", 0.3236, 0.5316, 0.8493], ["O", 0.4507, 0.7926, 0.7834], ["O", 0.2177, 0.3571, 0.7934], ["O", 0.8354, 0.167, 0.9666], ["Ca", 0.3382, 0.9992, 0.6346], ["O", 0.0101, 0.008, 0.9656], ["O", 0.5063, 0.011, 0.6052], ["O", 0.9438, 0.6258, 0.9206], ["O", 0.0896, 0.4985, 0.9048], ["Al", 0.9798, 0.5701, 0.8891], ["O", 0.7157, 0.9697, 0.6526], ["O", 0.3427, 0.1801, 0.7189], ["O", 0.1069, 0.5271, 0.6481], ["O", 0.4654, 0.4603, 0.9643], ["O", 0.1674, 0.5861, 0.8025], ["Al", 0.005, 0.4978, 0.7791], ["Al", 0.2274, 0.1943, 0.6961], ["O", 0.0914, 0.7967, 0.7149], ["Al", 0.4386, 0.7114, 0.86], ["O", 0.9731, 0.4896, 0.6039], ["O", 0.3378, 0.1742, 0.6069], ["Al", 0.3055, 0.7744, 0.8029], ["Al", 0.0362, 0.8164, 0.7903], ["Ca", 0.8745, 0.9304, 0.8499], ["O", 0.1784, 0.8149, 0.6062], ["O", 0.6309, 0.7044, 0.7354], ["Ca", 0.2503, 0.9862, 0.7455], ["Ca", 0.8325, 0.8508, 0.6323], ["O", 0.8753, 0.2093, 0.603], ["Al", 0.6709, 0.1748, 0.9463], ["O", 0.8346, 0.6644, 0.6038], ["Al", 0.1953, 0.4465, 0.8219], ["O", 0.3162, 0.3038, 0.6664], ["Al", 0.1578, 0.9837, 0.9519], ["Al", 0.293, 0.843, 0.8702], ["O", 0.119, 0.0998, 0.8677], ["Al", 0.2321, 0.0887, 0.8931], ["Ca", 0.6141, 0.9246, 0.7458], ["O", 0.3074, 0.1519, 0.9662], ["O", 0.0086, 0.2521, 0.6517], ["Ca", 0.3215, 0.5382, 0.7592], ["O", 0.3858, 0.7894, 0.654], ["O", 0.8182, 0.6328, 0.9667], ["O", 0.0414, 0.3362, 0.8424], ["O", 0.6648, 0.8256, 0.6032], ["O", 0.3326, 0.6848, 0.9634], ["O", 0.5015, 0.5063, 0.6048], ["O", 0.3805, 0.7703, 0.8911], ["Al", 0.0585, 0.8523, 0.6823], ["O", 0.059, 0.4443, 0.7494], ["O", 0.3076, 0.6597, 0.6049], ["Ca", 0.0127, 0.1292, 0.7772], ["O", 0.2974, 0.2572, 0.9134], ["O", 0.9928, 0.2236, 0.9205], ["O", 0.9833, 0.8314, 0.8241], ["O", 0.5666, 0.8612, 0.6998], ["O", 0.871, 0.2941, 0.7011], ["O", 0.7998, 0.3415, 0.9256], ["Ca", 0.5327, 0.8517, 0.9336], ["Ca", 0.8903, 0.0914, 0.6849], ["O", 0.7459, 0.5065, 0.7081], ["O", 0.3421, 0.5981, 0.7123], ["Ca", 0.4903, 0.6774, 0.6299], ["O", 0.8663, 0.0708, 0.814], ["O", 0.1616, 0.8416, 0.968], ["O", 0.7601, 0.4912, 0.6518], ["O", 0.4485, 0.9868, 0.732], ["O", 0.0028, 0.9955, 0.6047], ["O", 0.3322, 0.0273, 0.8713], ["Ca", 0.931, 0.5805, 0.8312], ["Al", 0.9812, 0.1483, 0.9522], ["O", 0.62, 0.0719, 0.9163], ["Ca", 0.9372, 0.5091, 0.6859], ["Ca", 0.3081, 0.7963, 0.7025], ["Al", 0.2107, 0.704, 0.6329], ["O", 0.2284, 0.8845, 0.7951], ["O", 0.1582, 0.3016, 0.9655], ["Ca", 0.5016, 0.3604, 0.6355], ["Ca", 0.1481, 0.1728, 0.6321], ["Al", 0.9707, 0.2841, 0.7289], ["O", 0.6235, 0.8019, 0.8533], ["Al", 0.8238, 0.5093, 0.6173], ["O", 0.53, 0.0844, 0.6671], ["O", 0.525, 0.0271, 0.9666], ["O", 0.8836, 0.3674, 0.8016]]}, "definitions": "The barrier for holes is the channel's valence edge less the insulator's, and that for electrons is the insulator's conduction edge less the channel's. By our own rule, the glass's valence edge passes over one filled level for every 20 anions, which in oxides usually puts it 0.2 to 0.7 eV under the highest, and with nitrogen can put it further. Its conduction edge passes over up to as many empty levels that are spread over fewer than ten atoms.", "run_times": ["r²SCAN and HSE06 on the channel's crystal (8 atoms): 8 s on 16 vCPUs (Intel Xeon).", "melt, quench and vibrations of the glass with PET-MAD, 6 runs (117 atoms): 2,950 to 3,845 s each on 4 vCPUs (AMD EPYC).", "r²SCAN relaxation of the glass in the DFT code, 6 runs (117 atoms): 93 to 807 s each on 16 vCPUs (AMD EPYC, Intel Xeon).", "levels of the glass in the DFT code, once with HSE06 and twice with dielectric-dependent PBE0, 6 runs (117 atoms): 237 to 385 s each on 16 vCPUs (AMD EPYC, Intel Xeon).", "melt and quench of the insulator on the channel with PET-MAD, 10 runs (288 atoms): 717 to 1,830 s each on 16 vCPUs (AMD EPYC, Intel Xeon).", "r²SCAN relaxation of the stack in the DFT code, 10 runs (384 atoms): 203 to 526 s each on 16 vCPUs (AMD EPYC, Intel Xeon)."]}